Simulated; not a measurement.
{"formula": "K2Ge(IO3)6", "space_group": "R-3", "property": "dielectric response", "method": {"name": "r²SCAN perturbation theory, at 0 K", "program": "dft", "known_error": "In our tests against measurements, in r²SCAN, electronic permittivities of main-group and closed-shell compounds were typically 4% too high (65 crystals), and static ones under 20 were 4% off (85, mostly measured at room temperature)."}, "notes": ["The indices and the reflectance, at normal incidence, hold well below the gap and above the vibrations, and the polarisability is by Clausius and Mossotti's relation. A single permittivity is a mean over directions, and the single index and the reflectance follow from the mean electronic permittivity. The principal indices are listed lowest first, and the birefringence is their spread.", "Tensors have x along a and y in the plane of a and b, and a Born tensor is that of the atom at its site's listed position, with a row for each direction of the field. An element's sites are numbered in the structure's order.", "The listed frequencies are harmonic, at Γ and transverse, with each degenerate set given once. Stability away from Γ wasn't calculated.", "The values leave out spin–orbit coupling.", "The remaining notes are on the crystal's structure and ground state.", "The gap in r²SCAN is typically 20 to 30% too narrow, by our tests."], "structure": {"cell": {"a": 11.167, "c": 11.394}, "sites": [["K", "6c", 0, 0, 0.3244], ["Ge", "3a", 0, 0, 0], ["I", "18f", 0.0208, 0.4104, 0.7742], ["O", "18f", 0.0532, 0.5716, 0.3611], ["O", "18f", 0.0641, 0.5362, 0.1205], ["O", "18f", 0.0794, 0.1556, 0.1013]], "relaxed_in": "r²SCAN", "starting_structure": "a measured one from the Crystallography Open Database"}, "values": {"static_permittivity": 12.5, "electronic_permittivity": 3.93, "ionic_permittivity": 8.57, "refractive_index": 1.98, "principal_refractive_indices": [1.98, 1.98, 1.986], "birefringence": 0.006, "reflectance_below_the_gap": 0.108, "electronic_polarisability_Å3_per_formula_unit": 48.4, "static_permittivity_tensor": [[13.1, 0, 0], [0, 13.1, 0], [0, 0, 11.4]], "electronic_permittivity_tensor": [[3.92, 0, 0], [0, 3.92, 0], [0, 0, 3.95]], "born_charges_e": [{"site": "K", "mean": 1.29, "tensor": [[1.35, -0.01, 0], [0.01, 1.35, 0], [0, 0, 1.17]]}, {"site": "Ge", "mean": 5.06, "tensor": [[5.6, -1.02, 0], [1.02, 5.6, 0], [0, 0, 3.98]]}, {"site": "I", "mean": 4.21, "tensor": [[3.76, 1.24, -0.34], [0.73, 4.45, 0.28], [-0.01, -0.88, 4.42]]}, {"site": "O1", "mean": -1.69, "tensor": [[-1.03, 0.06, -0.24], [-0.11, -1.4, -0.46], [-0.75, 0.29, -2.63]]}, {"site": "O2", "mean": -1.84, "tensor": [[-2.01, 1.09, 0.69], [0.84, -1.99, -0.47], [0.92, -0.59, -1.53]]}, {"site": "O3", "mean": -1.95, "tensor": [[-1.53, 0.4, 0.13], [0.99, -3.01, -0.62], [0.35, -0.49, -1.32]]}], "infrared_active_frequencies_cm-1": [78, 86, 97, 117, 128, 134, 135, 157, 177, 209, 247, 248, 279, 306, 312, 329, 368, 388, 461, 483, 666, 690, 737, 746, 790, 797], "permittivity_that_each_adds": [1.31, 1.67, 0.2, 0.9, 0.01, 0.23, 0.33, 0.02, 0.73, 0.07, 0.38, 0.02, 0.01, 0.93, 0.19, 0.07, 0.12, 0.07, 0.34, 0.06, 0.47, 0.05, 0.3, 0.04, 0.03, 0.0], "other_optical_frequencies_cm-1": [59, 67, 88, 98, 109, 128, 136, 145, 170, 178, 204, 224, 273, 275, 317, 348, 357, 361, 447, 460, 606, 740, 748, 756, 802, 818], "highest_polar_longitudinal_frequency_cm-1": 833}, "ground_state": {"method": "r²SCAN", "program": "dft", "energy_above_hull_meV_per_atom": 0, "magnetic_order": "none"}, "notes_on_the_results": {"notes": ["Of the 8.57 that the ions add to the mean permittivity, 1.67 comes from the vibration at 86 cm⁻¹ (kinetic energy 54% I, 23% O and 22% K), 1.31 from that at 78 cm⁻¹ (44% O and 44% K) and 0.93 from that at 306 cm⁻¹ (73% O, 15% Ge and 12% I). The polar vibrations' mean frequency, weighted by what each adds and taken over inverse squares, is 119 cm⁻¹.", "The lowest optical vibration's kinetic energy is 73% I and 27% O, and the highest one's 90% O and 10% I.", "The structure's symmetry forbids piezoelectricity."]}, "run_times": {"this_property": ["r²SCAN DFPT Γ-point phonons, permittivity and Born charges with their ground state (27 atoms, 3×3×3 k-mesh, further k-points of its own for the field's response): 81 s on 16 vCPUs (Intel Xeon)."]}}